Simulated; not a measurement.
{"formula": "Ca6RhBi2", "space_group": "P-62m", "property": "Bader charges", "method": {"name": "r²SCAN+rVV10, with Bader's analysis of the density", "program": "our DFT code", "known_error": "In our tests on over 100 crystals, our DFT code's and VASP's mean charges of an element differed by 0.01 e in the median, and by about 0.3 e at most, in perchlorates, where our DFT code's match a calculation with all the electrons."}, "notes": ["Sites are numbered by element in the order of the structure's list, and are given only where an element's atoms differ by 0.05 e or more.", "A Bader charge is not an oxidation state: in a salt it's usually smaller, and in an alloy it also counts how the atoms share the space.", "Our own script averages the atoms' charges, and gives any maximum of the density on a bond between two like atoms of a non-metal or metalloid to those atoms.", "Electrons between the atoms, as in an electride, count as an atom's unless the density has a maximum there.", "The values leave out spin–orbit coupling.", "The remaining notes are on the crystal's structure and ground state.", "r²SCAN+rVV10 can give a metal moments that are too large, or that the real one lacks, and can choose the wrong order."], "caution": "The crystal's structure or ground state is in some doubt; see the notes after the results.", "values": {"mean_charges_e": {"Ca": 1.27, "Rh": -3.26, "Bi": -2.19}, "charges_of_unlike_sites_e": {"Ca1": 1.32, "Ca2": 1.22}, "mean_basin_volumes_Å3": {"Ca": 16.8, "Rh": 57.0, "Bi": 56.2}}, "structure": {"cell": {"a": 8.311, "c": 4.519}, "sites": [["Ca", "3f", 0.4019, 0, 0], ["Ca", "3g", 0.7615, 0, 0.5], ["Rh", "1a", 0, 0, 0], ["Bi", "2d", "1/3", "2/3", 0.5]], "relaxed_in": "r²SCAN+rVV10", "starting_structure": "a calculated one from the Alexandria database"}, "ground_state": {"method": "r²SCAN+rVV10", "program": "our DFT code", "energy_above_hull_meV_per_atom": 39, "magnetic_order": "ferromagnetic", "kind_of_order_is_decided_in_this_method": false}, "notes_on_the_results": {"notes": ["The remaining notes are on the crystal's structure and ground state.", "The magnetic order is undecided, since the lowest states are too close to rank with confidence."]}, "run_times": {"this_property": ["Our DFT code, r²SCAN+rVV10 single point with Bader charges (9 atoms, 432 k-points, spin-polarised): 60 s on 16 vCPUs (AMD EPYC)."]}}